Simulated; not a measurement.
{"formula": "Ca4MgAu", "space_group": "F-43m", "property": "orbital make-up of the electronic states", "method": {"name": "r²SCAN, with Löwdin's projections of the states", "program": "our DFT code", "known_error": "In our tests on 61 crystals, our DFT code and VASP agreed within 0.05 eV on a centre and 1 point on a share nine times in ten, but another choice of orbitals often changes a share by 10 to 60% of itself, and typically moves a centre by 0.1 eV, or by 0.3 for an early metal's d and 0.7 for a metal's p."}, "notes": ["Our DFT code projects the states on free atoms' orbitals, made orthogonal by Löwdin's method, and our own script averages over energy, so counts and shares are approximate.", "A shell's centre is the mean energy of the middle 80% of its filled states, over all its element's atoms, and its marks are the means around their 10% and 90% points. Its count includes its share of the bonds, so a formally empty shell has one too.", "Energies are from the Fermi level, and states are counted down to −12 eV. A shell may have gaps between its marks, so its centre is a mean and needn't be a level. Weight in a distant band can pull a mark far out, and the centre too.", "Densities of states are of both spins, and are converged to about 5%, except beside narrow peaks and in dips. Those at the Fermi level are averaged over about 0.1 eV, so beside a steep edge they take in its tail.", "The empty d shell of Ca is projected on for the shares, and not for the counts.", "The d shell of Ca is wide enough to take in part of the neighbours' states, so its weight at the Fermi level can be too high.", "These states are calculated without spin–orbit coupling, which would split Au 5d."], "caution": "Some of these results are doubtful; see the notes after them.", "values": {"filled_shells": {"Au 5d": {"electrons_per_atom": 9.9, "centre_eV": -4.87, "lower_mark_eV": -5.0, "upper_mark_eV": -4.7}}, "states_at_the_fermi_level_per_eV_per_atom": 0.92, "mean_states_per_eV_per_atom_in_ranges_from_the_fermi_level": {"−1.5 to 0 eV": 0.54, "−0.3 to 0 eV": 0.79, "0 to 0.3 eV": 1.01, "0 to 1.5 eV": 0.96}, "shares_at_the_fermi_level_percent": {"Ca 3d": 55, "Au 5d": 1, "the rest": 45}, "states_at_the_fermi_level_per_eV_per_atom_of_its_element": {"Ca 3d": 0.75, "Au 5d": 0.036}}, "structure": {"cell": {"a": 14.633}, "sites": [["Ca", "16e", 0.0969, 0.0969, 0.0969], ["Ca", "24f", 0.3094, 0, 0], ["Ca", "24g", 0.5556, 0.25, 0.25], ["Mg", "16e", 0.3273, 0.3273, 0.3273], ["Au", "16e", 0.8902, 0.8902, 0.8902]], "relaxed_in": "r²SCAN", "starting_structure": "a calculated one from the Materials Cloud three-dimensional crystals database, as copied in the data set Massive Atomic Diversity"}, "ground_state": {"method": "r²SCAN", "program": "our DFT code", "energy_above_hull_meV_per_atom": 0, "magnetic_order": "none"}, "notes_on_the_results": {"notes": ["Within 1.5 eV of the Fermi level the density of states, per eV and atom and averaged over about 0.1 eV, is highest (1.27) at +1.30 eV. Within 1.5 eV of the Fermi level it is lowest (0.33) at +0.90 eV.", "The rest of the states lies in shells that aren't named, such as most elements' outer s, or in no orbital, as between the atoms. At the Fermi level it is so large that the named shells are a poor description. Most metals' empty p shells aren't projected on, so their neighbours' counts and shares take in part of that weight."]}, "run_times": {"this_property": ["Our DFT code, r²SCAN single point with density of states, 2 runs (24 atoms, 5×5×5 k-mesh, 8×8×8 k-mesh for the density of states): 63 to 67 s each on 16 vCPUs (AMD EPYC).", "Of these, the runs added for the analysis of the shells (methods run: r²SCAN) used 17 vCPU-minutes.", "Of these, the runs added for the analysis of the Fermi level (methods run: r²SCAN) used 18 vCPU-minutes.", "A calculation may also rest on runs that weren't added for it."]}}